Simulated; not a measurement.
{"material": "amorphous Ta₄₄Zr₃₃Al₂₃ oxide", "nominal_atomic_percent": {"Al": 7.41, "O": 67.79, "Ta": 14.17, "Zr": 10.63}, "how_its_cells_were_made": "The learned potential PET-MAD-S 1.6 cooled 6 melts of about 102 atoms (starting temperature 4000 to 4500 K) at 89 to 98 K/ps, with its pressure corrected to DFT's, to 45% of their starting temperature, and then to 300 K in a few ps. VASP, in r²SCAN+rVV10 without spin, then relaxed each glass's atoms and volume at 0 K. Springs kept the hot anions from pairing. So fast a quench leaves more disorder than a real glass has, and the composition may really crystallise or unmix.", "cell": "Number 1 of 6. One cell's values scatter about the glass's.", "atoms_in_the_cell": {"Al": 8, "O": 69, "Ta": 14, "Zr": 11}, "structure": {"method": "A learned potential's quench, last relaxed in r²SCAN+rVV10 by our DFT code.", "cubic_cell_side_angstrom": 10.884, "positions_angstrom": {"Al": [[4.0, 7.29, 0.3], [9.27, 4.79, 6.69], [8.49, 10.2, 5.1], [6.82, 8.12, 1.39], [10.45, 10.1, 9.71], [1.23, 4.45, 5.75], [7.71, 10.5, 0.28], [5.91, 5.65, 10.61]], "O": [[8.41, 8.93, 0.86], [5.78, 7.34, 0.23], [3.42, 0.87, 5.73], [0.21, 0.85, 5.99], [10.81, 5.65, 6.07], [6.35, 6.75, 5.38], [7.14, 2.0, 5.11], [1.9, 9.63, 2.76], [10.37, 7.66, 2.8], [1.42, 2.19, 0.87], [7.47, 4.46, 6.59], [9.96, 3.24, 5.99], [7.42, 0.99, 1.38], [2.91, 1.23, 8.67], [3.81, 0.44, 0.04], [3.2, 7.11, 1.86], [9.83, 6.07, 10.49], [5.67, 4.72, 3.83], [3.95, 7.65, 5.09], [6.15, 9.77, 1.09], [6.87, 5.59, 9.18], [7.06, 10.51, 9.51], [1.11, 10.55, 10.36], [4.84, 3.31, 6.12], [2.08, 3.98, 9.71], [9.97, 8.43, 9.74], [9.03, 0.75, 4.28], [3.29, 3.89, 1.14], [4.67, 10.06, 3.38], [0.79, 3.95, 4.1], [8.9, 6.4, 4.55], [10.02, 1.89, 2.39], [6.52, 8.18, 7.97], [1.46, 1.64, 3.55], [7.3, 9.37, 4.19], [8.21, 2.11, 7.81], [3.64, 1.55, 2.53], [8.3, 3.93, 3.26], [0.81, 4.73, 1.46], [2.68, 5.29, 6.25], [4.35, 9.85, 8.3], [6.03, 7.46, 2.87], [10.03, 9.27, 5.11], [0.08, 8.01, 6.88], [1.19, 6.09, 8.92], [2.05, 9.58, 5.46], [3.25, 7.41, 7.74], [3.33, 4.21, 3.52], [5.27, 9.5, 6.09], [9.58, 3.3, 0.29], [5.59, 1.19, 7.49], [5.18, 2.49, 0.52], [0.11, 2.2, 9.49], [8.13, 6.66, 1.68], [10.34, 10.71, 8.07], [6.01, 4.86, 1.31], [4.17, 3.42, 8.61], [7.82, 10.36, 6.7], [9.43, 0.19, 10.75], [1.34, 7.02, 4.23], [10.04, 4.4, 8.31], [1.8, 3.0, 6.74], [1.91, 9.7, 7.91], [3.22, 8.62, 10.44], [5.88, 2.19, 2.97], [8.73, 6.49, 7.28], [0.75, 7.84, 0.75], [4.15, 5.83, 10.15], [4.99, 5.65, 7.28]], "Ta": [[10.46, 1.73, 0.54], [3.48, 8.87, 6.75], [0.5, 9.91, 6.59], [6.34, 10.2, 7.84], [3.5, 2.18, 7.08], [6.76, 6.41, 7.47], [9.73, 7.5, 0.86], [2.86, 10.25, 9.68], [10.47, 7.28, 4.9], [1.8, 3.51, 2.41], [6.69, 2.65, 6.69], [1.59, 7.86, 2.46], [5.58, 8.63, 4.32], [4.87, 3.67, 2.29]], "Zr": [[0.18, 4.36, 10.15], [10.63, 2.08, 4.41], [5.26, 0.65, 1.56], [2.89, 0.24, 3.85], [4.46, 5.52, 5.31], [10.15, 2.03, 7.71], [10.34, 6.84, 8.5], [7.39, 5.72, 3.37], [3.11, 5.37, 8.44], [7.89, 2.03, 3.08], [3.43, 2.55, 10.34]]}}, "density": {"method": "The volume that VASP's r²SCAN+rVV10 gave after the learned potential's quench.", "known_error": "It was 4% from the measured density (root mean square) in 45 oxide glasses and dense films.", "g_per_cm3": 6.25}, "thermal_conductivity": {"method": "Calculated by the harmonic theory of Allen and Feldman, in r²SCAN+rVV10 without spin, by our plane-wave PAW DFT code. That relaxed the cell's atoms again at its volume, to 0.003 eV/Å, and found its force constants by perturbation theory, at 500 eV and Γ. They were interpolated to 4×4×4 wavevectors, with the long-ranged forces of the Born charges. A mode's diffusivity sums its couplings to the others by the heat flux, and we gave that sum's delta function a Gaussian's standard deviation of 1.2 meV, which is four spacings of the lower half of the modes. The modes have Bose–Einstein statistics, and the structure is frozen at every temperature. Anharmonicity, the long free paths of sound waves, any electrons' heat and a film's interfaces are left out.", "known_error": "It usually reads low, and it failed its check on films. For about 55 bulk oxide glasses at room temperature, it gave a median 0.8 of the measured value, and 0.65 to 1.1 for eight in ten. About a quarter of those were measured as diffusivities, which we multiplied by our own heat capacities. For 19 oxide and nitride films the median was 0.8 too, but that range was 0.5 to 1.6, and it predicted the changes between one laboratory's films no better than assuming none. In–Zn and In–Ga–Zn oxides read 0.45 to 0.75, and no oxide of Hf or Zr could be checked. Other temperatures are nearly unchecked, and the cold values can be much lower still, as Si₃N₄'s was at 100 K.", "at_300_k_w_per_m_k": 0.836, "along_x_y_and_z_at_300_k_w_per_m_k": [0.825, 0.832, 0.85], "by_temperature_w_per_m_k": {"100 K": 0.395, "150 K": 0.558, "200 K": 0.68, "250 K": 0.769, "300 K": 0.836, "400 K": 0.921, "500 K": 0.971, "600 K": 1.0}}, "dielectric_response": {"method": "Perturbation theory in r²SCAN+rVV10 by our DFT code, on a shifted 2×2×2 mesh, with the ions' part from the harmonic modes at Γ. One soft mode can dominate that part in a cell.", "known_error": "These weren't themselves checked against measurements. In 356 oxide cells both constants were a median 2% above those of a method in VASP, whose static constant erred by about 25% against measured oxides. That one was 1.6 to 1.8 times too high for five of nine films with much La or Zr, and only 0.4 to 0.6 of the four highest measured constants, those of Nb₂O₅, SrTa₂O₆, LaLuO₃ and a bismuth borate.", "electronic_dielectric_constant": 4.11, "static_dielectric_constant": 19.2, "mean_born_charges_e": {"Al": 3.24, "O": -2.35, "Ta": 5.62, "Zr": 5.22}}, "run_times": ["r²SCAN+rVV10 relaxation, perturbation theory with a field and Allen–Feldman sums in our DFT code (102 atoms): 461 s on 16 vCPUs (AMD EPYC)."]}